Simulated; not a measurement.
{"formula": "RbSeS4", "space_group": "P-1", "property": "refractive index and optical absorption", "method": {"name": "r²SCAN+rVV10 by independent particles, moved to HSE06's gap, without excitons, local fields, phonons or spin–orbit coupling", "program": "dft", "known_error": "In our tests on 54 crystals with direct gaps over 1.2 eV, it missed the refractive index measured below the gap by 3% on average, while Abbe numbers were about a quarter too high, and absorption near the edge was often only half the measured."}, "notes": ["Local fields, which are strong in a molecule or a molecular ion, would lower the index most along its bonds, and can halve the birefringence.", "The onsets share the error of HSE06's gap. In our tests on 150 semiconductors to which it gave 1 to 4 eV, HSE06 missed the measured gap by 0.3 eV on average, and was up to about 1 eV too narrow in ionic ones.", "Coordinates of k are in the reciprocal axes of the conventional cell.", "The remaining notes are on the crystal's structure and ground state.", "The gap in r²SCAN+rVV10 is typically 20 to 30% too narrow, by our tests."], "caution": "Some of these results are doubtful; see the notes after them.", "structure": {"cell": {"a": 4.987, "b": 7.582, "c": 9.745, "alpha": 113.2, "beta": 97.55, "gamma": 92.1}, "sites": [["Rb", "2i", 0.0657, 0.2514, 0.1585], ["Se", "2i", 0.294, 0.8242, 0.5261], ["S", "2i", 0.0822, 0.7431, 0.2855], ["S", "2i", 0.3129, 0.5431, 0.54], ["S", "2i", 0.3619, 0.6698, 0.1414], ["S", "2i", 0.4953, 0.9024, 0.1004]], "relaxed_in": "r²SCAN+rVV10", "starting_structure": "a calculated one from the Alexandria database"}, "values": {"refractive_index_at_long_wavelengths": 2.37, "electronic_permittivity": 5.61, "refractive_index_at_589_nm": 2.76, "refractive_index_at_589_nm_by_polarisation": {"at 21° from a": 2.36, "at 33° from b": 2.49, "at 11° from c": 3.32}, "birefringence_at_long_wavelengths": 0.554, "birefringence_at_589_nm": 0.959, "abbe_number": null, "onset_of_direct_absorption_at_1_per_μm_eV": 1.92, "onset_above_band_gap_eV": 0.17, "onset_of_direct_absorption_at_10_per_μm_eV": 2.37, "direct_absorption_at_589_nm_per_μm": 1.8, "efficiency_of_an_ideal_solar_cell_0.5_μm_thick_by_direct_absorption_percent": 22.0}, "ground_state": {"method": "r²SCAN+rVV10", "program": "dft", "energy_above_hull_meV_per_atom": 53, "magnetic_order": "none"}, "notes_on_the_results": {"notes": ["Every transition is moved up by 0.65 eV, which makes the least direct gap 1.80 eV, as in HSE06. The band gap in HSE06 is 1.76 eV, and without phonons nothing is absorbed between the two.", "The transition across r²SCAN+rVV10's least direct gap, at the zone-boundary point k = (0.5, 0, 0), is weak: its Kane energy 2|p|²/m is 0.11 eV, as a mean over polarisations. The first transition at that point whose mean Kane energy is 1 eV or more lies 1.49 eV higher.", "Some polarisation reaches 1 per μm at 1.83 eV, and at 2.19 eV all of them do, a spread of 0.36 eV. The first polarisation lies at 29° from b and the last at 30° from a, 80° apart.", "Up to 9 eV, the mean ε₂, smoothed by 0.1 eV, has peaks of 3.1 at 2.5 eV, 4.2 at 3.2 eV, 4.8 at 4.4 eV and 3.8 at 6.7 eV.", "Light of 589 nm lies above the direct gap, so the index there is the real part of a complex one, which we haven't tested and which can change fast with the wavelength. The mean index rises by 0.0687 from 656 to 486 nm, for an Abbe number of 25.6, which doesn't count, since the crystal absorbs at or near those wavelengths.", "Sunlight (AM1.5G) offers 20.9 mA/cm² above the band gap of 1.76 eV, of which a film 500 nm thick on a mirror, with no reflection at its front, absorbs 16.5. With only the radiative loss of a perfect absorber with that gap, a film's efficiency would be 22.0%."]}, "run_times": {"this_property": ["HSE06 single point with band energies (12 atoms, 54 k-points, bands at 8 k-points): 31 s on 32 vCPUs (AMD EPYC).", "r²SCAN+rVV10 single point with independent-particle optics (12 atoms, 60 k-points, 30-point k-mesh for the optics, 109 bands, k·p interpolation between the k-points): 33 s on 16 vCPUs (Intel Xeon).", "r²SCAN+rVV10 single point with independent-particle optics (12 atoms, 60 k-points, 1 k-point for the optics, 19 empty bands): 34 s on 16 vCPUs (Intel Xeon).", "Together these used 34 vCPU-minutes."]}}